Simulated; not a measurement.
{"formula": "CaNi3(P2O7)2", "space_group": "P2_1/c", "property": "lattice thermal conductivity", "of": {"temperature_K": 300}, "method": {"name": "the phonons' Boltzmann equation with three-phonon, four-phonon and isotope scattering but none by spins, and wave-like tunnelling between branches, on forces from r²SCAN+U", "program": "The DFT code, phono3py 4.13 and FourPhonon 1.3, with our own scripts for the force constants", "known_error": "In our test of r²SCAN near 300 K on 44 crystals that are bonded in three dimensions, it lay typically 13% above single crystals' measured values and 50% above polycrystals', and one in ten was off by a factor of 2. None of those was a metal or a magnet, or held hydrogen."}, "notes": ["The crystal is taken as perfectly ordered, and any mixing of its elements on one kind of site, as in a solid solution, would usually lower the conductivity, and greatly if their masses differ widely.", "The conductivity is a mean over directions, for the perfect lattice as it is at 0 K, whether or not that survives to this temperature.", "The force constants were fitted to the forces in 70 randomly displaced supercells, with Born charges found by perturbation theory with PBEsol+U, on the crystal as relaxed in that, with a U of 6.2 eV on Ni.", "The forces are those of the antiferromagnetic state that was calculated, at 0 K. Heat that the spins carry is left out, and so is their scattering of phonons. That scattering would lower the lattice's part, above all where the spins are disordered. In our test at 300 K, MnF₂, MnO and MnTe, and NiO and Fe₂O₃ with a U, came out at 0.7 to 1.4 times their measured conductivities, but Cr₂O₃ at 3.4 times.", "The strongest bonds set the cubic forces' share, which says little of a loosely held atom.", "The carriers' medians are weighted by the heat that each mode carries, and that of the free path needn't be the product of the other two. These medians follow whichever modes still carry the heat, so more scattering can raise them.", "Branches are counted from the lowest at each wavevector.", "The phonons' mesh has 125 wavevectors, and a listed mode's share of the heat is that of all its equivalent wavevectors together. The modes nearest Γ also stand for the longer waves that the mesh misses, so their shares, and those of the lowest frequencies, depend on the mesh.", "Tunnelling between branches is in the conductivity, and is left out of the shares of the heat and of the medians.", "An element's sites are numbered in the order in which the structure lists them.", "The heat capacity and the diffusivity too are the vibrations' alone.", "Wavevectors q are in the reciprocal axes of the conventional cell.", "The remaining notes are on the crystal's structure and ground state.", "In our tests on oxides of divalent Mn or Ni, the gap in r²SCAN with a U was mostly too narrow, by up to 1.8 eV.", "r²SCAN+U can choose the wrong magnetic order, or give one to a crystal that really has none."], "structure": {"cell": {"a": 7.323, "b": 7.58, "c": 9.396, "beta": 111.93}, "sites": [["Ca", "2a", 0, 0, 0], ["Ni", "2b", 0.5, 0, 0], ["Ni", "4e", 0.3154, 0.1272, 0.4751], ["P", "4e", 0.0968, 0.0663, 0.7029], ["P", "4e", 0.3802, 0.7049, 0.1915], ["O", "4e", 0.1093, 0.5262, 0.8054], ["O", "4e", 0.1212, 0.1934, 0.5873], ["O", "4e", 0.173, 0.623, 0.1749], ["O", "4e", 0.2269, 0.1196, 0.8693], ["O", "4e", 0.3307, 0.6212, 0.6065], ["O", "4e", 0.4713, 0.5765, 0.1125], ["O", "4e", 0.4903, 0.7133, 0.3643]], "relaxed_in": "r²SCAN+U (U = 2.4 eV on Ni)", "starting_structure": "a calculated one from the Materials Project"}, "values": {"conductivity_W_per_m_K": 3.3, "conductivity_by_axis_W_per_m_K": {"a": 3.2, "b": 3.1, "c": 3.4}, "principal_conductivities_W_per_m_K": [3.1, 3.2, 3.5], "isotopically_pure_conductivity_W_per_m_K": 3.3, "conductivity_in_100_nm_grains_W_per_m_K": 2.6, "conductivity_by_axis_within_one_100_nm_grain_W_per_m_K": {"a": 2.6, "b": 2.5, "c": 2.6}, "frequency_below_which_heat_is_carried_in_100_nm_grains_cm-1": {"50%": 81, "90%": 200}, "percent_of_heat_by_the_lowest_three_branches_in_100_nm_grains": 68, "lattice_thermal_diffusivity_mm2_per_s": 1.3, "isochoric_heat_capacity_MJ_per_m3_K": 2.47, "heat_carriers": {"median_free_path_nm": 26, "median_speed_km_per_s": 3.5, "median_lifetime_ps": 6.3, "percent_of_heat_capacity_that_carries_half_the_heat": 0.59}, "frequency_below_which_heat_is_carried_cm-1": {"50%": 68, "90%": 178}, "percent_of_heat_by_frequency_cm-1": {"0 to 50": 24, "50 to 75": 32, "75 to 100": 20, "100 to 125": 5, "125 to 150": 4, "150 to 175": 4, "175 to 200": 3, "200 to 225": 2, "225 to 250": 1, "over 250": 4}, "percent_of_heat_by_branch": {"1": 22, "2": 30, "3": 24, "4": 2, "5": 2, "6": 0, "7 to 132": 20}, "modes_that_carry_the_most_heat": [{"branch": 3, "at": "q = (0, 0, 1/5)", "equivalent_wavevectors": 2, "frequency_cm-1": 58, "speed_km_per_s": 7.4, "lifetime_ps": 15, "percent_of_heat": 6.1}, {"branch": 2, "at": "q = (0, 1/5, 0)", "equivalent_wavevectors": 2, "frequency_cm-1": 38, "speed_km_per_s": 4.3, "lifetime_ps": 20, "percent_of_heat": 3.5}, {"branch": 2, "at": "q = (1/5, 0, −1/5)", "equivalent_wavevectors": 2, "frequency_cm-1": 42, "speed_km_per_s": 4.1, "lifetime_ps": 22, "percent_of_heat": 3.4}, {"branch": 3, "at": "q = (1/5, 1/5, −1/5)", "equivalent_wavevectors": 4, "frequency_cm-1": 88, "speed_km_per_s": 5.7, "lifetime_ps": 6.6, "percent_of_heat": 3.3}, {"branch": 3, "at": "q = (1/5, 0, 0)", "equivalent_wavevectors": 2, "frequency_cm-1": 64, "speed_km_per_s": 6.2, "lifetime_ps": 8.8, "percent_of_heat": 3.1}, {"branch": 3, "at": "q = (0, 1/5, 1/5)", "equivalent_wavevectors": 4, "frequency_cm-1": 81, "speed_km_per_s": 6.0, "lifetime_ps": 5.6, "percent_of_heat": 3.0}, {"branch": 3, "at": "q = (1/5, 0, −1/5)", "equivalent_wavevectors": 2, "frequency_cm-1": 66, "speed_km_per_s": 6.1, "lifetime_ps": 7.0, "percent_of_heat": 2.5}, {"branch": 2, "at": "q = (1/5, 1/5, 0)", "equivalent_wavevectors": 4, "frequency_cm-1": 55, "speed_km_per_s": 4.0, "lifetime_ps": 10, "percent_of_heat": 2.4}], "heat_capacity_weighted_anharmonic_linewidth_percent_of_frequency": 1.9, "cubic_forces_at_classical_thermal_displacements_percent_of_harmonic": 13, "four_phonon_percent_of_heat_carrying_phonons_scattering": 8, "tunnelling_percent_of_conductivity": 16}, "ground_state": {"method": "r²SCAN+U", "program": "dft", "energy_above_hull_meV_per_atom": 0, "magnetic_order": "antiferromagnetic"}, "notes_on_the_results": {"notes": ["The direction of the lowest principal value lies along b.", "The conductivity would be 8% higher without four-phonon scattering, and unchanged in the relaxation-time approximation.", "Our own correction for the longest sound waves, which phono3py's mesh samples poorly, gives 17% of the conductivity.", "The grains' walls are taken to scatter every phonon. The conductivity in grains includes 0.52 W/(m K) of tunnelling, which was calculated again with the walls' scattering added to the modes' widths. The values by axis within one grain include tunnelling.", "Tunnelling isn't calculated again for the mean values without four-phonon scattering and with one isotope of each element, but is held at 0.51 W/(m K).", "By the fitted force constants, the lowest optical mode at Γ is 104 cm⁻¹, with 45% of its kinetic energy on Ca, 24% on O, 17% on Ni (10% on Ni2) and 15% on P (11% on P2); and the lowest mode of the waves that double the cell, at q = (0, 0, 1/2), is 70 cm⁻¹, with 43% of its kinetic energy on O, 30% on Ni (20% on Ni2) and 21% on P (11% on P1). A mode can be low because its atoms are heavy, so these shares needn't show which atom is held most loosely.", "A separate calculation of its harmonic spectrum, by frozen waves, found no imaginary mode at its own wavevectors."]}, "run_times": {"this_property": ["Drawing of randomly displaced supercells: 8 s on 4 vCPUs (AMD EPYC).", "r²SCAN+U single point, 74 runs (spin-polarised): from 23 s (132 atoms, 2 k-points) to 3.4 min (220 atoms, 6 k-points) on 16 vCPUs, summing to 78 min.", "PBEsol+U single point, 2 runs (44 atoms, spin-polarised): 17 s (24 k-points) and 47 s (90 k-points) on 16 vCPUs (AMD EPYC).", "PBEsol+U relaxation (44 atoms, 24 k-points, spin-polarised, 6 steps): 45 s on 16 vCPUs (AMD EPYC).", "PBEsol+U single point with band energies, 2 runs (44 atoms, 90 k-points, spin-polarised): 1.7 min (bands at 94 k-points) and 1.8 min (bands at 118 k-points) on 16 vCPUs (AMD EPYC).", "PBEsol+U DFPT permittivity and Born charges with their ground state (44 atoms, 24 k-points, further k-points of its own for the field's response, spin-polarised): 2.6 min on 16 vCPUs (AMD EPYC).", "phono3py and FourPhonon, phonon Boltzmann transport with three-phonon scattering and randomly sampled four-phonon processes, after a fit of force constants to given forces (44 atoms, 125 three-phonon q-points): 14 min on 16 vCPUs (AMD EPYC).", "Together these used 27 vCPU-hours."]}}